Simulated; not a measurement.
{"formula": "Nb2Te3", "space_group": "P2_1/m", "property": "optical response and colour of a metal", "method": {"name": "r²SCAN", "program": "dft", "known_error": "In our tests on 21 metals, its reflectance near 633 nm missed the measured one by 4 percentage points in the median, but by 19 to 28 in copper, TiN and AuAl₂, and in an earlier test by 38 in VN."}, "notes": ["The spectrum is that of independent particles, without local fields or spin–orbit coupling. The free electrons' damping isn't calculated, but taken as 0.1 eV. The transitions between bands are smeared by 0.1 eV, and their lifetimes, which would smooth peaks and dips, are left out.", "A reflectance is a flat surface's at normal incidence, and the colour is that of its mirror reflection in daylight. They and ε are means over polarisations. The film is free-standing and has that mean ε, and the sunlight is AM1.5G. The sphere is far smaller than the wavelength, and a value for a range is a mean over photon energy. The dip is the lowest clear local minimum from 390 to 750 nm, and its place is only rough.", "The lowest plasmon is taken as the first energy at which ε₁ rises through zero with an ε₂ under 2, or under 5 if that zero is sharp. The strongest peak of energy loss can lie far higher. Over 8 eV ε₁ often grazes zero, so the plasmon can be many eV wide, and another zero could have counted. Its energy hasn't been tested against measurement."], "values": {"unscreened_plasma_energy_of_free_electrons_eV": 1.52, "least_unscreened_plasma_energy_over_polarisations_eV": 1.0, "polarisation_of_plasmon_and_onset": "in the direction in which the crystal conducts best", "lowest_plasmon_eV": 19.6, "interband_onset_eV": null, "reflectance_percent": {"450 nm": 41, "550 nm": 41, "633 nm": 41, "650 nm": 41}, "permittivity_at_633_nm": {"ε1": 11, "ε2": 13}, "dip_in_reflectance": {"wavelength_nm": 520, "reflectance_percent": 40}, "interband_ε2": {"0.5 eV": 38, "0.75 eV": 22, "1 eV": 15, "1.25 eV": 11, "1.5 eV": 12, "2 eV": 13, "3 eV": 15, "5 eV": 11}, "colour_CIELAB": {"L*": 70, "a*": 1, "b*": -1, "C*": 1}, "sunlight_absorbed_by_an_opaque_piece_percent": 57, "daylight_through_a_10_nm_film_percent": 32, "width_of_hyperbolic_range_eV": 0.0, "absorption_of_a_small_sphere_in_water_um2_per_um3": {"400 to 700 nm": 10, "700 to 1350 nm": 5.4}, "mean_interband_ε2_from_800_to_2500_nm": 18}, "structure": {"cell": {"a": 7.167, "b": 3.686, "c": 9.93, "beta": 105.69}, "sites": [["Nb", "2e", 0.1144, 0.25, 0.1332], ["Nb", "2e", 0.3287, 0.25, 0.4975], ["Te", "2e", 0.5241, 0.25, 0.2948], ["Te", "2e", 0.7283, 0.25, 0.0127], ["Te", "2e", 0.9668, 0.25, 0.6591]], "relaxed_in": "r²SCAN", "starting_structure": "a calculated one from the Alexandria database"}, "ground_state": {"method": "r²SCAN", "program": "dft", "energy_above_hull_meV_per_atom": 32, "magnetic_order": "none"}, "notes_on_the_results": {"notes": ["The free electrons' plasma energy is 1.52 eV (1.9 along b, 1.5 at 31° from c and 1.0 at 15° from a). The plasmon is given for light polarised in the direction in which the crystal conducts best. That polarisation's ε₁ first rises through zero at 1.20 eV, but with an ε₂ of 16 that is too damped to count as a plasmon. The lowest zero that is sharp, or has little loss, is the plasmon at 19.60 eV.", "Up to 8 eV, the mean ε₂ of the transitions between bands has a local peak of 15 at 3.1 eV. For light polarised in the direction in which the crystal conducts best, the ε₂ of the transitions between bands is already over 1 at 0.3 eV, the lowest energy that is looked at, so no onset is given. A clear window, in which it stays under 1 just above the plasmon, is looked for only where the plasmon lies under 5 eV.", "At 633 nm, depending on the polarisation, the reflectance runs from 37 to 45%, a contrast of 8 points.", "The absorption of a small sphere of it in water has no strong, clear peak between 0.5 and 5 eV, but rises to 48 μm² per μm³ by 5 eV. The sphere's plasmon needs ε₁ near −3.5 and a small ε₂.", "From 0.3 eV, the lowest energy that is looked at, to 1.20 eV, ε₁ is negative for one polarisation and positive for another, and that is the widest of several such stretches. But to count as hyperbolic it has to be larger in size than ε₂ in both, and no such range is 0.05 eV wide. Within that stretch it comes nearest at 0.56 eV, where ε is −11 + 49i along b and 7.2 + 16i at 12° from a."]}, "run_times": {"this_property": ["r²SCAN single point with independent-particle optics (10 atoms, 240 k-points, 90 empty bands): 32 min on 16 vCPUs (AMD EPYC)."]}}